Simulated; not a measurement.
{"material": "amorphous SiO₂/largely crystalline HfO₂ with an oxide layer of 50% B and 50% Sr", "family": "dipole layers between amorphous silica and largely crystalline hafnia", "design": {"dopant": "B", "codopant": "Sr", "share": 50}, "added_cations_1e14_per_cm2": {"B": 3.63, "Sr": 3.63}, "method": "Learned potentials made this structure. NEP89 quenched the two films, and PET-MAD relaxed them, and then, with every mass set to 25 u, melted the middle of the stack at 5000 K, held it at 3200 K for 4.5 ps, cooled it to 1400 K in 9 ps and then to 100 K, and relaxed it. r²SCAN at 500 eV (PAW, Γ point, dipole correction) then relaxed it for up to 12 steps, towards 0.12 eV/Å. Atoms tagged 0 stayed where the potentials put them, and those tagged 2 moved as one body. The undoped stacks' and crystalline oxides' values were calculated beforehand in the DFT code, with the same PAW files. A threshold shift is the vacuum step of a blank, which is the same stack with a layer of HfO₂, less this stack's.", "check_against_measurements": "This method missed its check: for six elements, differences between mean shifts were 0.32 V off, where 0.25 was allowed and predicting no change gives 0.44. That supports a large change's direction, and not its size. The other quantities are unchecked. No measured shift was compared for B. Measured with Sr alone, in other stacks: the most negative of five caps of unknown dose (Kirsch et al., Applied Physics Letters, 2008), whose shifts were 0.25 to 0.6 V in size (Sivasubramani et al., VLSI Symposium 2007).", "limits": "There is no silicon channel, gate metal or fixed charge, and the layer was put at the interface by hand. The potentials have no explicit long-range electrostatics. PET-MAD's energies favour large dipoles more than r²SCAN's do, so it probably exaggerates differences between layers. The slab's free faces can set its gap. The melt's height is fixed by an assumed volume for each oxide, which the added thickness mostly repeats.", "note": "This is one small glass. Its step scatters from glass to glass by 0.6 to 1.2 V, depending on the layer, so only the mean of many is a prediction. A state's shares are as the DFT code divides it among the atoms, and another division would give other shares.", "zero_of_the_shifts": "The blank only adds HfO₂ to HfO₂, which should shift nothing, yet its vacuum step lies 0.26 ± 0.05 V from that of the stack with no layer, for an unknown cause. So the zero of these shifts is unsure by about that much, and those from the blank were mostly more negative than the measured ones.", "threshold_shift_of_all_cells_V": {"mean": -0.779, "standard_error": 0.09, "cells": 127, "mean_from_the_stack_with_no_layer": -0.516}, "r2SCAN": {"vacuum_step_hafnia_less_silica_eV": -1.871, "slab_gap_eV": 3.984, "highest_filled_state_shares": {"O": 0.94, "Si": 0.02, "Hf": 0.01, "Sr": 0.01, "B": 0.01}, "lowest_empty_state_shares": {"O": 0.39, "Si": 0.0, "Hf": 0.6, "Sr": 0.0, "B": 0.0}, "threshold_shift_V": 0.581, "largest_force_left_eV_per_angstrom": 1.595, "dopants": {"B": {"effective_coordination_number": 2.97, "oxygen_bond_angstrom": 1.383, "share_of_its_oxygens_on_Si": 0.25, "share_of_its_oxygens_on_Hf": 0.75}, "Sr": {"effective_coordination_number": 5.73, "oxygen_bond_angstrom": 2.619, "share_of_its_oxygens_on_Si": 0.39, "share_of_its_oxygens_on_Hf": 0.7}}, "Si_O_Si_bridges": 43, "oxygens_on_one_Si": 10, "O_O_bonds": 0}, "structure_from_the_learned_potentials": {"cell_angstrom": [10.5, 10.5, 29.0], "elements": "O Si O Si O O O Si Si Si Si O O O O O O O Si O O O O O O O O Si Si O O O Si Si Si Si O O O O O Si O Si Si O O Si O O O Si Si Si O O Si O O O O O O O O O O Si Si O O Si O O O Hf Hf O O O O Hf Hf O O Hf O O O Hf Hf O Hf O O O O O O Hf Hf Hf O Hf Hf O O O O O O O O O Hf Hf Hf O O O O Hf Hf O O O Hf O O Hf O Hf Hf O Hf O O O O Hf O O O O O Sr O O O Sr O B Sr O B B O O Sr B O O", "tags": "000111001000100001110011001000101100001100001110000111111100111110111110122111221122221221111121112222111211111111122221222222111121212122122222111111111111111111", "positions_angstrom": [[5.39, 8.342, 5.968], [2.246, 3.444, 6.052], [2.34, 6.485, 8.036], [9.94, 10.134, 12.11], [8.836, 5.343, 10.712], [5.639, 7.083, 12.746], [1.194, 2.421, 5.335], [0.856, 8.887, 6.551], [7.736, 4.305, 10.146], [4.861, 2.137, 6.667], [2.404, 6.354, 6.407], [0.125, 1.775, 7.66], [9.485, 9.529, 10.63], [1.341, 10.381, 6.113], [5.27, 7.155, 8.284], [6.27, 3.005, 6.679], [5.158, 4.375, 8.527], [3.922, 3.418, 10.492], [0.862, 2.507, 15.028], [4.134, 6.006, 10.733], [3.773, 2.955, 5.76], [7.704, 4.504, 8.563], [7.03, 10.453, 10.424], [2.303, 5.403, 13.582], [3.962, 6.274, 6.039], [1.108, 8.76, 8.148], [2.249, 8.133, 10.334], [6.443, 4.4, 7.532], [5.823, 9.786, 6.582], [7.312, 9.922, 5.993], [6.749, 1.542, 12.348], [1.628, 7.661, 5.812], [4.843, 4.673, 10.113], [8.221, 2.25, 12.008], [0.986, 2.712, 8.64], [5.941, 8.342, 9.14], [6.418, 5.698, 6.54], [5.719, 9.681, 8.211], [9.964, 1.772, 14.976], [9.375, 9.483, 13.43], [4.353, 1.982, 8.218], [0.433, 1.247, 6.156], [5.031, 0.62, 6.109], [8.786, 10.09, 6.546], [1.878, 8.468, 11.887], [5.124, 8.416, 10.505], [3.394, 8.135, 12.483], [1.553, 7.498, 9.05], [9.752, 8.802, 6.283], [9.444, 0.815, 5.694], [1.853, 4.984, 5.717], [0.848, 5.833, 13.02], [10.407, 5.194, 10.271], [4.565, 7.341, 11.58], [9.522, 0.395, 19.277], [1.585, 3.12, 13.687], [5.88, 0.393, 11.531], [4.551, 0.936, 10.687], [0.121, 3.906, 9.287], [8.699, 10.322, 8.161], [7.549, 8.213, 9.324], [6.319, 4.701, 10.842], [8.233, 3.412, 13.102], [0.314, 6.578, 9.562], [2.043, 1.861, 9.632], [2.088, 3.343, 7.651], [0.646, 4.959, 11.671], [8.242, 9.688, 9.617], [3.703, 1.983, 9.723], [8.136, 2.789, 10.471], [5.462, 9.919, 12.756], [5.295, 6.881, 6.682], [0.899, 7.387, 12.569], [8.127, 0.508, 23.661], [7.798, 9.258, 21.848], [3.263, 8.522, 17.301], [7.798, 0.997, 18.502], [1.399, 7.532, 20.007], [0.067, 0.513, 23.61], [5.27, 9.264, 21.652], [4.185, 7.627, 18.976], [10.144, 5.484, 16.231], [1.436, 4.008, 22.137], [2.876, 4.006, 23.663], [5.317, 7.512, 23.61], [9.272, 5.758, 23.237], [6.549, 2.194, 17.402], [8.126, 4.008, 23.665], [2.549, 2.258, 21.849], [7.224, 4.031, 17.809], [1.137, 5.734, 19.198], [10.198, 5.729, 14.167], [3.15, 4.605, 16.762], [4.175, 10.06, 18.24], [2.877, 0.507, 23.663], [1.019, 1.779, 17.842], [1.542, 5.939, 17.236], [8.718, 2.803, 18.781], [7.799, 2.259, 21.85], [4.021, 5.757, 23.238], [4.022, 9.256, 23.236], [6.686, 4.009, 22.138], [4.033, 6.53, 16.556], [5.186, 5.852, 19.525], [8.324, 7.271, 18.128], [2.549, 9.258, 21.848], [1.138, 3.892, 19.975], [6.833, 8.962, 17.775], [8.43, 4.439, 16.233], [6.766, 5.999, 18.172], [1.41, 0.572, 20.093], [6.178, 4.039, 19.729], [0.967, 3.849, 16.036], [3.66, 8.921, 15.401], [0.105, 2.144, 19.517], [1.435, 0.508, 22.137], [9.272, 2.258, 23.238], [0.067, 4.013, 23.607], [0.021, 2.265, 21.653], [9.256, 7.363, 16.387], [8.127, 7.508, 23.662], [1.436, 7.508, 22.135], [9.272, 9.258, 23.237], [2.876, 7.506, 23.661], [0.02, 9.267, 21.651], [0.02, 5.767, 21.651], [5.474, 9.139, 19.476], [6.504, 9.546, 15.401], [3.168, 2.645, 17.395], [0.455, 9.332, 19.468], [2.549, 5.756, 21.848], [5.193, 8.554, 14.229], [6.686, 7.508, 22.137], [6.446, 0.466, 19.895], [6.686, 0.507, 22.136], [6.519, 7.505, 20.076], [7.799, 5.757, 21.851], [0.068, 7.513, 23.608], [6.03, 6.758, 15.273], [4.021, 2.257, 23.239], [5.271, 2.264, 21.654], [5.316, 4.012, 23.61], [5.317, 0.509, 23.609], [5.27, 5.766, 21.653], [3.437, 5.0, 18.896], [7.548, 1.89, 14.947], [9.277, 8.343, 19.353], [1.926, 1.416, 15.726], [8.181, 0.046, 16.704], [10.413, 9.843, 15.529], [9.479, 1.216, 12.032], [2.518, 4.106, 14.017], [4.377, 2.136, 19.375], [9.734, 5.681, 18.407], [2.079, 1.909, 17.015], [5.266, 6.026, 16.114], [5.427, 4.692, 16.556], [1.381, 9.065, 17.654], [7.677, 5.712, 13.532], [7.132, 9.638, 16.57], [1.127, 9.89, 12.072], [3.516, 3.93, 14.892]]}, "structure_after_r2SCAN": {"cell_angstrom": [10.5, 10.5, 29.0], "elements": "O Si O Si O O O Si Si Si Si O O O O O O O Si O O O O O O O O Si Si O O O Si Si Si Si O O O O O Si O Si Si O O Si O O O Si Si Si O O Si O O O O O O O O O O Si Si O O Si O O O Hf Hf O O O O Hf Hf O O Hf O O O Hf Hf O Hf O O O O O O Hf Hf Hf O Hf Hf O O O O O O O O O Hf Hf Hf O O O O Hf Hf O O O Hf O O Hf O Hf Hf O Hf O O O O Hf O O O O O Sr O O O Sr O B Sr O B B O O Sr B O O", "tags": "000111001000100001110011001000101100001100001110000111111100111110111110122111221122221221111121112222111211111111122221222222111121212122122222111111111111111111", "positions_angstrom": [[5.39, 8.342, 5.968], [2.246, 3.444, 6.052], [2.34, 6.485, 8.036], [9.986, 9.986, 12.084], [8.891, 5.321, 10.732], [5.85, 7.113, 12.806], [1.194, 2.421, 5.335], [0.856, 8.887, 6.551], [7.817, 4.263, 10.137], [4.861, 2.137, 6.667], [2.404, 6.354, 6.407], [0.125, 1.775, 7.66], [9.542, 9.404, 10.604], [1.341, 10.381, 6.113], [5.27, 7.155, 8.284], [6.27, 3.005, 6.679], [5.158, 4.375, 8.527], [3.927, 3.406, 10.485], [1.68, 2.121, 14.621], [4.295, 5.988, 10.815], [3.773, 2.955, 5.76], [7.704, 4.504, 8.563], [7.107, 10.458, 10.364], [2.753, 5.253, 13.266], [3.962, 6.274, 6.039], [1.108, 8.76, 8.148], [2.295, 8.084, 10.32], [6.443, 4.4, 7.532], [5.823, 9.786, 6.582], [7.312, 9.922, 5.993], [6.786, 1.655, 12.167], [1.628, 7.661, 5.812], [4.908, 4.628, 10.142], [8.313, 2.184, 11.898], [0.986, 2.712, 8.64], [5.941, 8.342, 9.14], [6.418, 5.698, 6.54], [5.719, 9.681, 8.211], [10.85, 1.268, 14.523], [9.474, 9.31, 13.425], [4.353, 1.982, 8.218], [0.433, 1.247, 6.156], [5.031, 0.62, 6.109], [8.786, 10.09, 6.546], [2.026, 8.393, 11.881], [5.204, 8.403, 10.54], [3.528, 8.152, 12.453], [1.553, 7.498, 9.05], [9.752, 8.802, 6.283], [9.444, 0.815, 5.694], [1.853, 4.984, 5.717], [1.233, 5.666, 12.905], [10.438, 5.207, 10.232], [4.733, 7.321, 11.661], [10.568, -0.238, 19.159], [2.249, 2.89, 13.29], [5.961, 0.455, 11.441], [4.581, 0.912, 10.65], [0.121, 3.906, 9.287], [8.699, 10.322, 8.161], [7.558, 8.188, 9.286], [6.389, 4.534, 10.845], [8.502, 3.243, 13.06], [0.287, 6.609, 9.536], [2.045, 1.854, 9.623], [2.088, 3.343, 7.651], [0.847, 4.949, 11.525], [8.287, 9.635, 9.596], [3.707, 1.973, 9.72], [8.35, 2.764, 10.392], [5.731, 9.957, 12.705], [5.295, 6.881, 6.682], [1.146, 7.286, 12.685], [9.268, -0.002, 23.425], [8.94, 8.748, 21.612], [4.13, 8.136, 17.215], [8.892, 0.443, 18.336], [2.523, 6.998, 19.79], [1.209, 0.003, 23.374], [6.411, 8.755, 21.416], [5.254, 7.1, 18.808], [10.918, 4.944, 16.102], [2.578, 3.498, 21.901], [4.017, 3.497, 23.427], [6.458, 7.003, 23.374], [10.414, 5.248, 23.001], [7.627, 1.787, 17.45], [9.268, 3.498, 23.429], [3.691, 1.748, 21.613], [8.542, 3.532, 17.906], [1.528, 5.361, 19.18], [10.725, 5.359, 14.126], [4.035, 4.179, 16.53], [5.134, 9.621, 18.203], [4.018, -0.003, 23.427], [2.03, 1.161, 17.49], [2.24, 5.269, 17.302], [9.94, 2.177, 18.648], [8.94, 1.75, 21.614], [5.162, 5.248, 23.002], [5.163, 8.747, 23.001], [7.828, 3.5, 21.902], [4.529, 6.292, 16.348], [6.269, 5.338, 19.298], [9.076, 6.845, 17.999], [3.69, 8.748, 21.612], [2.127, 3.441, 19.694], [7.845, 8.625, 17.595], [9.268, 3.826, 16.056], [7.645, 5.396, 17.812], [2.528, -0.002, 19.84], [7.531, 3.655, 19.744], [1.671, 3.346, 15.748], [4.31, 8.834, 15.39], [1.314, 1.572, 19.268], [2.577, -0.002, 21.901], [10.414, 1.749, 23.002], [1.209, 3.504, 23.371], [1.163, 1.756, 21.417], [10.002, 6.836, 16.284], [9.269, 6.998, 23.426], [2.578, 6.999, 21.899], [10.413, 8.748, 23.001], [4.018, 6.997, 23.425], [1.162, 8.758, 21.415], [1.161, 5.257, 21.416], [6.461, 8.666, 19.297], [7.207, 9.6, 15.386], [4.108, 2.126, 16.942], [1.459, 8.761, 19.28], [3.69, 5.247, 21.612], [5.839, 8.65, 14.202], [7.827, 6.998, 21.901], [7.546, -0.069, 19.711], [7.827, -0.002, 21.9], [7.712, 7.052, 19.777], [8.94, 5.248, 21.615], [1.209, 7.004, 23.372], [6.649, 6.991, 15.34], [5.163, 1.748, 23.003], [6.413, 1.754, 21.418], [6.458, 3.502, 23.374], [6.459, -0.0, 23.373], [6.411, 5.257, 21.417], [4.92, 4.15, 18.474], [8.491, 1.418, 14.749], [10.546, 7.321, 19.198], [2.788, 1.046, 15.248], [9.279, -0.408, 16.498], [11.321, 9.422, 15.078], [9.452, 1.03, 12.021], [3.069, 3.954, 13.666], [5.484, 1.792, 18.972], [10.248, 5.01, 18.265], [3.005, 1.42, 16.571], [5.82, 5.98, 15.831], [6.061, 4.626, 15.876], [2.237, 8.586, 17.446], [8.025, 5.328, 13.942], [8.078, 9.369, 16.399], [1.192, 9.771, 12.134], [4.061, 3.812, 14.539]]}, "run_times": ["melt and quench of 2 cells with the learned potential PET-MAD, 64 runs (162 atoms): 2,868 to 6,389 s each on 4 vCPUs (AMD EPYC).", "r²SCAN relaxation, 128 runs (162 atoms): 114 to 1,656 s each on 16 vCPUs (AMD EPYC, Intel Xeon).", "HSE06 single point, 4 runs (162 atoms): 556 to 766 s each on 16 vCPUs (AMD EPYC, Intel Xeon)."]}